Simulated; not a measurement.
{"formula": "C12H25Cl3CuN4", "space_group": "R3", "property": "band gap", "method": {"name": "HSE06, without phonons or spin–orbit coupling", "program": "dft", "known_error": "In our tests on 44 magnetic insulators of 3d metals, HSE06 missed the measured gap, mostly an edge of absorption, by 0.7 eV on average, and was usually too wide."}, "notes": ["The least direct gap is taken within one spin.", "HSE06's band edges were sought on its k-mesh, at points where the ground state's bands lie at or near their edges, and where its own levels pointed to a narrower gap. So a place that symmetry doesn't fix is usually taken from those bands, and is only rough.", "Excitations within a partly filled d shell can absorb light far below this gap.", "Coordinates of k are in the reciprocal axes of the conventional cell.", "The remaining notes are on the crystal's structure and ground state.", "r²SCAN binds monovalent Cu in halides too weakly against divalent Cu and the metal, by 0.3 to 0.5 eV for each Cu atom in our tests against measurement. So it makes the real CuCl, CuBr and CuI unstable, and halides with less Cu too stable.", "r²SCAN+rVV10 can choose the wrong magnetic order, or give one to a crystal that really has none."], "caution": "The crystal's structure or ground state is in some doubt; see the notes after the results.", "structure": {"cell": {"a": 10.493, "c": 11.993}, "sites": [["N", "3a", 0, 0, 0], ["N", "3a", 0, 0, 0.2121], ["N", "3a", 0, 0, 0.4334], ["N", "3a", 0, 0, 0.6477], ["H", "3a", 0, 0, 0.3051], ["H", "9b", 0.039, 0.8219, 0.4348], ["H", "9b", 0.1013, 0.8748, 0.6217], ["H", "9b", 0.088, 0.8593, 0], ["H", "9b", 0.075, 0.2231, 0.1901], ["H", "9b", 0.1551, 0.7055, 0.8801], ["H", "9b", 0.1957, 0.7582, 0.3138], ["H", "9b", 0.2109, 0.7711, 0.6934], ["H", "9b", 0.1858, 0.4442, 0.1229], ["Cu", "3a", 0, 0, 0.8227], ["C", "9b", 0.0025, 0.8689, 0.0442], ["C", "9b", 0.0329, 0.886, 0.1702], ["C", "9b", 0.1347, 0.1301, 0.6033], ["C", "9b", 0.145, 0.1124, 0.4765], ["Cl", "9b", 0.003, 0.2271, 0.8246]], "relaxed_in": "r²SCAN+rVV10", "starting_structure": "a measured one from the Crystallography Open Database"}, "values": {"band_gap_eV": 3.01, "gap_type": "between opposite spins", "valence_top_at": "near k = (0, 0.13, 0.49)", "conduction_bottom_at": "near k = (0, 0, 1.11)", "least_direct_gap_eV": 3.31, "least_direct_gap_at": "zone-boundary point k = (0.5, 0.5, 0)", "sizes_of_the_largest_moments_within_atomic_spheres_μB": {"Cu": 0.69}}, "ground_state": {"method": "r²SCAN+rVV10", "program": "dft", "energy_above_hull_meV_per_atom": 179, "band_gap_eV": 1.34, "magnetic_order": "ferromagnetic", "kind_of_order_is_decided_in_this_method": false}, "notes_on_the_results": {"notes": ["The valence top is in the majority spin, and the conduction bottom in the other.", "The remaining notes are on the crystal's structure and ground state.", "The magnetic order is undecided, since the lowest states are too close to rank with confidence. The spins lie 7.3 Å or more apart and hardly couple, so they would be paramagnetic at all but the lowest temperatures.", "The gap depends on the order: in r²SCAN+rVV10 and on the same k-points, another state, with opposed spins and no net moment, has a gap that is 0.06 eV wider."]}, "run_times": {"this_property": ["HSE06 single point with band energies (45 atoms, 3×3×3 k-mesh, bands at 5 k-points, spin-polarised): 82 s on 16 vCPUs (AMD EPYC)."]}}